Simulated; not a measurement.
{"formula": "Ti4Nb3Rh", "space_group": "Pmmm", "property": "altermagnetism and spin splitting", "method": {"name": "r²SCAN", "program": "dft", "known_error": "Its classing of a given order agreed with a second analysis for all 137 antiferromagnets in our tests, so it is as sure as the calculated order and structure."}, "notes": ["The remaining notes are on the crystal's structure and ground state.", "r²SCAN can give a metal moments that are too large, or that the real one lacks, and can choose the wrong order."], "structure": {"cell": {"a": 3.161, "b": 4.538, "c": 9.267}, "sites": [["Ti", "1a", 0, 0, 0], ["Ti", "1c", 0, 0, 0.5], ["Ti", "2r", 0, 0.5, 0.2677], ["Nb", "1f", 0.5, 0.5, 0], ["Nb", "2s", 0.5, 0, 0.2509], ["Rh", "1h", 0.5, 0.5, 0.5]], "relaxed_in": "r²SCAN", "starting_structure": "a calculated one from the Alexandria database"}, "values": {"is_altermagnet": false, "largest_spin_moment_within_a_sphere_μB": 0.6}, "ground_state": {"method": "r²SCAN", "program": "dft", "energy_above_hull_meV_per_atom": 79, "magnetic_order": "antiferromagnetic"}, "notes_on_the_results": {"notes": ["In the calculated order, spins are opposed in all of the Ti1–Ti1 pairs at 3.16 Å and in none at 4.54 Å. An element's sites are numbered as they come in the structure. The real crystal's pattern can be another.", "It isn't an altermagnet, since a translation takes one spin's atoms to the other's, which makes the two spins' bands the same at every k-point. None of the orders that were searched is one."]}}